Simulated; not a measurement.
{"material": "amorphous Ge₃₂As₂₈Se₄₀", "family": "selector and phase-change alloys", "design": {"base": "Ge", "second": "As", "second_percent": 28, "third": "Se", "third_percent": 40, "fourth": null, "fourth_percent": 0}, "nominal_atomic_percent": {"As": 28.0, "Ge": 32.0, "Se": 40.0}, "method": "A learned potential (a NEP) cooled 6 melts of about 100 atoms (starting temperature 1200 K) at 0.7 K/ps, under 0.3 GPa, and another, PET-MAD, annealed them. r²SCAN+rVV10 then relaxed each glass's atoms and volume at 0 K. The melts were cooled under a load, which was chosen to bring six trial glasses near their measured densities. So fast a quench leaves more disorder than a real glass has, and the composition may really crystallise or unmix. VASP then calculated the cells in r²SCAN+rVV10 at one k-point, without spin. A learned potential proposes how the ions follow a strain or a field, and directions in which it slides are pinned. That can leave one cell's modulus a fifth too high. The moduli are Voigt's averages, an upper bound. Neighbours are counted within 0.4 Å of the sum of their covalent radii but not across four-membered rings, and their means are over the atoms. The mean bond length averages each kind of bond's median. The formation energy is from the elements' crystals and molecules, with no correction. The electrons' responses are plain r²SCAN's. The spectrum is of independent electrons on a finer mesh, with the empty bands raised by HSE06's shift. Tauc's line is fitted where α is 100,000 to 400,000 per cm. The index is at 1550 nm, from that spectrum alone. The index leaves out the defects' absorption, below the Tauc gap or under 0.25 eV in r²SCAN. A nearly gapless cell's index can be a fifth from the others'.", "check_against_measurements": {"summary": "Against measurements on chalcogenide films and glasses, this method's mean error, and its root-mean-square error in a change, were: density 3% low and 4% (32 cases, and 1 with no value); Young's modulus 14% low and 20% (32 cases); index 7% high and 11% (18 cases); dielectric constant κ 4% high and 24% (8 cases, and 2 with no value); Tauc gap 22% low and 29% (27 cases). Over amorphous materials of all sorts, they were 1% high and 2% for 50 bond lengths, and 1% high and 13% for 53 coordination numbers. Between like materials the Tauc gap did no better than predicting no change. There were too few cases to judge dielectric constant κ. No formation energy or thermal conductivity was compared.", "properties": {"density": {"bar": "met", "least_change_taken_as_resolved": "10%"}, "Young's modulus": {"bar": "missed, with an error in a change of 20%, against a bar of 13% and 44% for predicting no change", "least_change_taken_as_resolved": "22%"}, "refractive index": {"bar": "missed, with an error in a change of 11%, against a bar of 3.5% and 22% for predicting no change", "least_change_taken_as_resolved": "13%"}, "mean bond length": {"bar": "missed, with an error in a change of 2.7% among films, against a bar of 2% and 22% for predicting no change", "least_change_taken_as_resolved": "4%"}, "mean coordination number": {"bar": "missed, with an error in a change of 13% (15% among films), against a bar of 10% and 69% for predicting no change", "least_change_taken_as_resolved": "17%"}}, "failed": {"Tauc gap, between like materials": "an error in a change of 29%, against a bar of 9% and 24% for predicting no change"}}, "remarks": ["Tauc's line is fitted to the cells' mean r²SCAN spectrum of independent electrons, raised by that much, where α is 100,000 to 400,000 cm⁻¹."], "density_g_per_cm3": {"mean": 4.624, "standard_error": 0.031, "cells": 6}, "youngs_modulus_gpa": {"mean": 26.426, "standard_error": 0.895, "cells": 6}, "refractive_index": {"mean": 3.203, "standard_error": 0.024, "cells": 4}, "static_dielectric_constant": {"mean": 13.054, "standard_error": 0.15, "cells": 4}, "tauc_gap_ev": {"mean": 1.112, "standard_error": 0.037, "cells": 4}, "mean_coordination": {"mean": 2.923, "standard_error": 0.008, "cells": 6}, "mean_bond_length_angstrom": {"mean": 2.439, "standard_error": 0.002, "cells": 6}, "formation_energy_ev_per_atom": {"mean": -0.076, "standard_error": 0.001, "cells": 6}, "neighbours": {"As": {"As": {"number": 1.607, "median_distance_angstrom": 2.494}, "Ge": {"number": 1.137, "median_distance_angstrom": 2.479}, "Se": {"number": 0.315, "median_distance_angstrom": 2.419}}, "Ge": {"As": {"number": 0.995, "median_distance_angstrom": 2.479}, "Ge": {"number": 0.396, "median_distance_angstrom": 2.514}, "Se": {"number": 2.396, "median_distance_angstrom": 2.403}}, "Se": {"As": {"number": 0.221, "median_distance_angstrom": 2.419}, "Ge": {"number": 1.917, "median_distance_angstrom": 2.403}}}, "spectrum": {"note": "Near and below the gap it includes the defect states that so fast a quench leaves.", "photon_energy_ev": [0.1, 0.6, 1.1, 1.6, 2.1, 2.6, 3.1, 3.6, 4.1], "epsilon_2": [0.0, 0.0, 0.631, 2.375, 4.839, 7.183, 8.808, 9.919, 10.812]}, "notes_on_the_results": {"remarks": ["HSE06's highest filled and lowest empty levels at Γ, which may be a defect's, lie 1.27, 1.20, 0.91, 1.02 eV apart in the cells. It puts the six levels on each side of the gap 0.42 eV further apart, on average, than r²SCAN does.", "The cells' own indices are 3.169, 3.216, 3.162, 3.266, and those cells' mean density is 4.594 g/cm³."]}, "run_times": ["melt and quench on a learned NEP in LAMMPS, and an anneal on PET-MAD-S 1.6, 6 runs (100 atoms): 1,172 to 1,209 s each on 4 vCPUs (AMD EPYC).", "r²SCAN+rVV10 relaxation in VASP, 6 runs (100 atoms): 481 to 2,086 s each on 16 vCPUs (AMD EPYC).", "r²SCAN response to a field in VASP, 4 runs (100 atoms): 2,099 to 3,176 s each on 16 vCPUs (AMD EPYC).", "r²SCAN+rVV10 force constants in VASP, 4 runs (100 atoms): 530 to 633 s each on 16 vCPUs (AMD EPYC, Intel Xeon).", "r²SCAN+rVV10 elastic constants in VASP, 6 runs (100 atoms): 686 to 1,064 s each on 16 vCPUs (AMD EPYC, Intel Xeon).", "HSE06 levels in VASP, 4 runs (100 atoms): 125 to 163 s each on 16 vCPUs (AMD EPYC).", "r²SCAN optical spectrum in VASP, 4 runs (100 atoms): 523 to 802 s each on 16 vCPUs (AMD EPYC, Intel Xeon)."]}